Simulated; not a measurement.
{"formula": "Ta3WRu", "space_group": "Cmcm", "property": "Mössbauer parameters", "of": {"nucleus": "99Ru"}, "method": {"name": "r²SCAN", "program": "dft", "known_error": "In our tests its isomer shifts missed 11 measured ones by 0.06 mm/s on average, of a range of 1.9."}, "notes": ["The parameters are for atoms at rest. Velocities are for the γ ray of 89.4 keV. The coupling is eQVzz, for the excited level's tabulated quadrupole moment Q of +231 mb (Stone, IAEA, INDC(NDS)-0833, 2021).", "The isomer shift is against Ru metal, from the density at the nucleus by a straight line that is fitted to the measured shifts of 11 sites. Four of those are complex ions, which we calculated in salts of our own choice. We haven't compared this nucleus's calculated couplings with measured ones.", "Spin–orbit coupling is left out, which can move the gradients at and beside Ta and W. In our tests it moved some heavy elements' by next to nothing, and Bi's in Bi₂Se₃ by over half."], "caution": "Some of these results are doubtful; see the notes after them.", "structure": {"cell": {"a": 4.52, "b": 16.231, "c": 4.519}, "sites": [["Ta", "4c", 0, 0.055, 0.25], ["Ta", "4c", 0, 0.2503, 0.25], ["Ta", "4c", 0, 0.4461, 0.25], ["W", "4c", 0, 0.6515, 0.25], ["Ru", "4c", 0, 0.8491, 0.25]], "relaxed_in": "r²SCAN", "starting_structure": "a calculated one from the Alexandria database"}, "values": {"sites": {"Ru": {"isomer_shift_mm_per_s": 0.01, "quadrupole_coupling_mm_per_s": 0.14, "Vzz_1e21_V_per_m2": 1.78, "asymmetry": 0.7, "Vzz_axis": "along b"}}}, "ground_state": {"method": "r²SCAN", "program": "dft", "energy_above_hull_meV_per_atom": 0, "magnetic_order": "none"}, "notes_on_the_results": {"notes": ["At Ru, a coarser mesh of k-points changes the quadrupole coupling by 0.01 mm/s.", "By Löwdin's projections, Ru's d orbitals hold 7.24 electrons, and dxy + dx²−y² − (dxz + dyz)/2 − dz² is +0.03, with z along the axis of Vzz. These counts move charge from anions to cations, so they compare only between sites with like neighbours, and to about 0.03 electron. A positive imbalance makes Vzz more positive, but uneven p orbitals, which aren't counted, often outweigh it."]}, "run_times": {"this_property": ["r²SCAN single point with electric field gradients, 2 runs (10 atoms): 17 s (1,188 k-points) and 24 s (2,250 k-points) on 16 vCPUs (AMD EPYC).", "r²SCAN single point (10 atoms, 512 k-points): 38 s on 4 vCPUs (AMD EPYC).", "Together these used 13 vCPU-minutes."]}}